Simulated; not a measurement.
{"formula": "PbZrO3", "space_group": "R-3", "property": "spin–orbit splittings at the band edges", "method": {"name": "r²SCAN with spin–orbit coupling", "program": "dft", "known_error": "In our tests on 11 semiconductors with no atom heavier than tellurium, r²SCAN's split-off energies were typically 5% under the measured ones (in Carrier and Wei, arXiv:cond-mat/0403409), while its gaps are usually too narrow, and its spin splittings have had only one test against measurement (Sakano et al., arXiv:1205.3005)."}, "notes": ["The bands, and so the gap, were made self-consistent with spin–orbit coupling, with no atom moved.", "The crystal has an inversion, which with time reversal keeps every level twofold, so no band's spins are split.", "Coordinates of k are in the reciprocal axes of the conventional cell.", "The remaining notes are on the crystal's structure and ground state.", "The gap in r²SCAN+rVV10 is typically 20 to 30% too narrow, by our tests.", "With spin–orbit coupling a gap in r²SCAN+rVV10 is usually too narrow, so it needn't be nearer the real one than the gap without."], "caution": "The crystal's structure or ground state is in some doubt; see the notes after the results.", "values": {"r²SCAN_gap_without_the_coupling_eV": 3.29, "r²SCAN_gap_with_the_coupling_eV": 3.05, "valence_top_at": "Γ", "conduction_bottom_at": "near k = (0.56, −0.27, 0.27)", "valence_spin_splitting_meV": 0, "valence_spin_splitting_coefficient_α_eV_Å": 0, "conduction_spin_splitting_meV": 0, "conduction_spin_splitting_coefficient_α_eV_Å": 0}, "structure": {"cell": {"a": 5.561, "c": 18.403}, "sites": [["Pb", "6c", 0, 0, 0.1203], ["Zr", "6c", 0, 0, 0.3367], ["O", "18f", 0.0042, 0.3652, 0.939]], "relaxed_in": "r²SCAN+rVV10", "starting_structure": "a calculated one from the Alexandria database"}, "ground_state": {"method": "r²SCAN+rVV10", "program": "dft", "energy_above_hull_meV_per_atom": 89, "magnetic_order": "none"}, "notes_on_the_results": {"notes": ["Without the coupling, neither edge is a threefold level that lies clear of the other bands, so no split-off energy is given.", "The remaining notes are on the crystal's structure and ground state.", "Another structure of this formula, a measured one (COD 2003071) in space group Pbam, lies 63 meV per atom below the crystal."]}, "run_times": {"this_property": ["r²SCAN single point, 2 runs (10 atoms): 7 s (4×4×4 k-mesh) and 10 s (245 k-points) on 4 vCPUs (AMD EPYC).", "r²SCAN single point with band energies, 3 runs (10 atoms, 4×4×4 k-mesh): from 10 s (bands at 62 k-points) to 15 s (bands at 69 k-points) on 4 vCPUs (AMD EPYC), summing to 36 s.", "r²SCAN+SOC single point with band energies (10 atoms, 4×4×4 k-mesh, with a search for the band edges over many further k-points): 8 s on 16 vCPUs (AMD EPYC).", "Together these used 5.7 vCPU-minutes."]}}